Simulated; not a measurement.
{"formula": "MgAg3Zn2", "space_group": "Cmmm", "property": "orbital make-up of the electronic states", "method": {"name": "r²SCAN, with Löwdin's projections of the states", "program": "our DFT code", "known_error": "In our tests on 61 crystals, our DFT code and VASP agreed within 0.05 eV on a centre and 1 point on a share nine times in ten, but another choice of orbitals often changes a share by 10 to 60% of itself, and typically moves a centre by 0.1 eV, or by 0.3 for an early metal's d and 0.7 for a metal's p."}, "notes": ["Our DFT code projects the states on free atoms' orbitals, made orthogonal by Löwdin's method, and our own script averages over energy, so counts and shares are approximate.", "A shell's centre is the mean energy of the middle 80% of its filled states, over all its element's atoms, and its marks are the means around their 10% and 90% points. Its count includes its share of the bonds, so a formally empty shell has one too.", "In our tests against measurement (in arXiv:1505.05245 and arXiv:2007.11150), r²SCAN put the d states of Zn and Cd 1.6 to 3.2 eV too high.", "Energies are from the Fermi level, and states are counted down to −12 eV, or −17 for Zn 3d. A shell may have gaps between its marks, so its centre is a mean and needn't be a level. Weight in a distant band can pull a mark far out, and the centre too.", "Densities of states are of both spins, and are converged to about 5%, except beside narrow peaks and in dips. Those at the Fermi level are averaged over about 0.1 eV, so beside a steep edge they take in its tail."], "caution": "Some of these results are doubtful; see the notes after them.", "structure": {"cell": {"a": 4.502, "b": 13.423, "c": 3.226}, "sites": [["Mg", "2a", 0, 0, 0], ["Ag", "2c", 0.5, 0, 0.5], ["Ag", "4j", 0, 0.1752, 0.5], ["Zn", "4i", 0, 0.339, 0]], "relaxed_in": "r²SCAN", "starting_structure": "a calculated one from the Alexandria database"}, "values": {"filled_shells": {"Ag 4d": {"electrons_per_atom": 9.9, "centre_eV": -5.43, "lower_mark_eV": -6.6, "upper_mark_eV": -4.5}, "Zn 3d": {"electrons_per_atom": 10.0, "centre_eV": -7.78, "lower_mark_eV": -8.0, "upper_mark_eV": -7.0}}, "states_at_the_fermi_level_per_eV_per_atom": 0.23, "mean_states_per_eV_per_atom_in_ranges_from_the_fermi_level": {"−1.5 to 0 eV": 0.28, "−0.3 to 0 eV": 0.22, "0 to 0.3 eV": 0.23, "0 to 1.5 eV": 0.21}, "shares_at_the_fermi_level_percent": {"Ag 4d": 6, "Zn 3d": 1, "the rest": 93}, "states_at_the_fermi_level_per_eV_per_atom_of_its_element": {"Ag 4d": 0.028, "Zn 3d": 0.004}}, "ground_state": {"method": "r²SCAN", "program": "our DFT code", "energy_above_hull_meV_per_atom": 17, "magnetic_order": "none"}, "notes_on_the_results": {"notes": ["Within 1.5 eV of the Fermi level the density of states, per eV and atom and averaged over about 0.1 eV, is highest (0.31) at −1.30 eV. Within 1.5 eV of the Fermi level it is lowest (0.19) at +0.85 eV.", "The rest of the states lies in shells that aren't named, such as most elements' outer s, or in no orbital, as between the atoms. At the Fermi level it is so large that the named shells are a poor description. Most metals' empty p shells aren't projected on, so their neighbours' counts and shares take in part of that weight."]}, "run_times": {"this_property": ["Our DFT code, r²SCAN single point with density of states (6 atoms, 704 k-points, 4,500-point k-mesh for the density of states): 19 s on 16 vCPUs (AMD EPYC)."]}}